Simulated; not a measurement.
{"formula": "Ag3PdF6", "space_group": "P2_1/c", "property": "a calculation that gave no result", "of": {"calculation": "magnetocrystalline anisotropy", "settings": {"functional": "r2SCAN", "self-consistent": false}}, "method": {"name": "magnetocrystalline anisotropy, for the crystal as relaxed in r²SCAN", "program": "dft"}, "notes": ["The remaining notes are on the crystal's structure and ground state.", "r²SCAN can choose the wrong magnetic order, or give one to a crystal that really has none."], "caution": "The crystal's structure or ground state is in some doubt; see the notes after the results.", "structure": {"cell": {"a": 5.717, "b": 6.164, "c": 9.746, "beta": 122.86}, "sites": [["Ag", "2a", 0, 0, 0], ["Ag", "4e", 0.214, 0.0645, 0.7463], ["Pd", "2d", 0.5, 0, 0.5], ["F", "4e", 0.1779, 0.1734, 0.4615], ["F", "4e", 0.227, 0.7155, 0.412], ["F", "4e", 0.4027, 0.0669, 0.275]], "relaxed_in": "r²SCAN", "starting_structure": "a calculated one from the Alexandria database"}, "ground_state": {"method": "r²SCAN", "program": "dft", "energy_above_hull_meV_per_atom": 7, "magnetic_order": "ferromagnetic"}, "notes_on_the_results": {"notes": ["The anisotropy is not settled, since second variation couldn't be solved, and self-consistent runs alone aren't made for an order of so low a symmetry. The finest k-mesh has 60 points, with a smearing of 0.05 eV.", "The remaining notes are on the crystal's structure and ground state.", "Without a U, the gap in r²SCAN of a compound with moments on an open d shell can be several times too narrow."]}, "run_times": {"this_calculation": ["r²SCAN single point with force-theorem magnetic anisotropy, stopped by an error (20 atoms, 60 k-points, spin-polarised): 52 s on 16 vCPUs (AMD EPYC).", "r²SCAN single point (20 atoms, 60 k-points, spin-polarised): 22 s on 16 vCPUs (AMD EPYC).", "pymatgen, Ewald sums of magnetic dipoles: 1 s on 4 vCPUs (Intel Xeon).", "Together these used 20 vCPU-minutes."]}}